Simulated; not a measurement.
{"series": "Ions by the loss of X from CoX, in the gas", "what_changes": "the ligand X", "about": "These values are gathered from the members' own records, and the series may have further members that aren't given here. A pair of members is compared in the methods that have both. The methods disagree on it if two put it in opposite orders, each by more than any stated margin, and it's otherwise too close to tell if one is within that margin. Signs are counted likewise. A percentage is null where the mean size is within the margin. Agreement between methods doesn't show that they're right.", "quantities": [{"quantity": "the threshold at 0 K of dissociative attachment, with the electron on what is lost, in eV", "methods_and_checks": ["A threshold is the least energy that an electron has to bring for the parts at rest, with no barrier or resonance calculated, and a negative one means that the step gives out energy. Single points in PySCF, in a triple-zeta basis with diffuse functions (quadruple zeta for CCSD(T)), on ωB97X-D3(BJ) structures, with a shared spin–orbit shift and, unless the value is vertical, zero-point energy. A member may never have been made. Each ion has the lowest form that any start reached. Other isomers weren't searched for, and may lie lower. Thresholds of attachment aren't checked against measurements."], "members": [{"member": "e⁻ + CoCp → Co + Cp⁻ (X = Cp)", "note": "ωB97M-V is 0.38 eV from CCSD(T) for this value, so the main value is unsure.", "ωB97M-V": 1.29, "PBE0-D3(BJ)": 1.1, "r²SCAN-D4": 1.18, "B2GP-PLYP-D3(BJ)": 1.15, "CCSD(T)": 1.67}, {"member": "e⁻ + Co(MeCp) → Co + MeCp⁻ (X = MeCp, methylcyclopentadienyl)", "note": "ωB97M-V is 0.35 eV from CCSD(T) for this value, so the main value is unsure.", "ωB97M-V": 1.32, "PBE0-D3(BJ)": 1.12, "r²SCAN-D4": 1.21, "B2GP-PLYP-D3(BJ)": 1.19, "CCSD(T)": 1.67}, {"member": "e⁻ + Co(EtCp) → Co + EtCp⁻ (X = EtCp, ethylcyclopentadienyl)", "note": "ωB97M-V is 0.36 eV from CCSD(T) for this value, so the main value is unsure.", "ωB97M-V": 1.28, "PBE0-D3(BJ)": 1.08, "r²SCAN-D4": 1.17, "B2GP-PLYP-D3(BJ)": 1.14, "CCSD(T)": 1.64}, {"member": "e⁻ + Co(allyl) → Co + allyl⁻ (X = allyl, allyl)", "ωB97M-V": 1.48, "PBE0-D3(BJ)": 1.33, "r²SCAN-D4": 1.49, "B2GP-PLYP-D3(BJ)": 1.37, "CCSD(T)": 1.69}, {"member": "e⁻ + CoH → Co + H⁻ (X = H)", "note": "In the reference determinant of CCSD(T), CoH is a mixture of spins (⟨S²⟩ is 2.36, against 2.00 for a pure triplet), which makes CCSD(T) and B2GP-PLYP-D3(BJ) less sure. In B2GP-PLYP-D3(BJ), CoH slid away from the electronic state that it started in.", "ωB97M-V": 2.07, "PBE0-D3(BJ)": 1.91, "r²SCAN-D4": 1.94, "B2GP-PLYP-D3(BJ)": 1.34, "CCSD(T)": 1.98}, {"member": "e⁻ + CoMe → Co + CH3⁻ (X = Me)", "note": "The double hybrid lies 0.62 eV outside the other functionals' range for this value. Either side may be wrong, as where one determinant describes a species badly. In the reference determinant of CCSD(T), CoMe is a mixture of spins (⟨S²⟩ is 2.45, against 2.00 for a pure triplet), which makes CCSD(T) and B2GP-PLYP-D3(BJ) less sure. Its own record has more doubts.", "ωB97M-V": 2.56, "PBE0-D3(BJ)": 2.42, "r²SCAN-D4": 2.49, "B2GP-PLYP-D3(BJ)": 1.8, "CCSD(T)": 2.5}, {"member": "e⁻ + Co(SiH3) → Co + SiH3⁻ (X = SiH3, silyl)", "ωB97M-V": 1.23, "PBE0-D3(BJ)": 1.08, "r²SCAN-D4": 1.13, "B2GP-PLYP-D3(BJ)": 1.26, "CCSD(T)": 1.2}, {"member": "e⁻ + Co(SiCl3) → Co + SiCl3⁻ (X = SiCl3, trichlorosilyl)", "ωB97M-V": -0.17, "PBE0-D3(BJ)": -0.2, "r²SCAN-D4": -0.12, "B2GP-PLYP-D3(BJ)": -0.15, "CCSD(T)": -0.1}, {"member": "e⁻ + CoF → Co + F⁻ (X = F)", "note": "The methods disagree on the spin of CoF: the quintet is lower in B2GP-PLYP-D3(BJ), by up to 0.10 eV. The relaxed CoF is taken as the triplet in every method. In ωB97M-V, CoF is a mixture of spins (⟨S²⟩ is 2.34, against 2.00 for a pure triplet), and no energy is corrected for that.", "ωB97M-V": 1.53, "PBE0-D3(BJ)": 1.31, "r²SCAN-D4": 1.41, "B2GP-PLYP-D3(BJ)": 0.91, "CCSD(T)": 1.48}, {"member": "e⁻ + CoCl → Co + Cl⁻ (X = Cl)", "note": "The double hybrid lies 0.62 eV outside the other functionals' range for this value. Either side may be wrong, as where one determinant describes a species badly. In the reference determinant of CCSD(T), CoCl is a mixture of spins (⟨S²⟩ is 2.62, against 2.00 for a pure triplet), which makes CCSD(T) and B2GP-PLYP-D3(BJ) less sure. Its own record has more doubts.", "ωB97M-V": 0.57, "PBE0-D3(BJ)": 0.36, "r²SCAN-D4": 0.39, "B2GP-PLYP-D3(BJ)": -0.27, "CCSD(T)": 0.42}, {"member": "e⁻ + CoBr → Co + Br⁻ (X = Br)", "note": "The double hybrid lies 0.68 eV outside the other functionals' range for this value. Either side may be wrong, as where one determinant describes a species badly. In the reference determinant of B2GP-PLYP-D3(BJ), CoBr is a mixture of spins (⟨S²⟩ is 2.90, against 2.00 for a pure triplet), which makes B2GP-PLYP-D3(BJ) less sure. Its own record has more doubts.", "ωB97M-V": 0.34, "PBE0-D3(BJ)": 0.13, "r²SCAN-D4": 0.14, "B2GP-PLYP-D3(BJ)": -0.56, "CCSD(T)": 0.24}, {"member": "e⁻ + CoI → Co + I⁻ (X = I)", "ωB97M-V": 0.01, "PBE0-D3(BJ)": -0.19, "r²SCAN-D4": -0.21, "B2GP-PLYP-D3(BJ)": -0.08, "CCSD(T)": -0.09}, {"member": "e⁻ + Co(NH2) → Co + NH2⁻ (X = NH2, amido)", "note": "In ωB97M-V, Co(NH2) is a mixture of spins (⟨S²⟩ is 2.20, against 2.00 for a pure triplet), and no energy is corrected for that.", "ωB97M-V": 2.32, "PBE0-D3(BJ)": 2.17, "r²SCAN-D4": 2.24, "B2GP-PLYP-D3(BJ)": 1.66, "CCSD(T)": 2.24}, {"member": "e⁻ + Co(NMe2) → Co + NMe2⁻ (X = NMe2, dimethylamido)", "note": "The methods disagree on the spin of Co(NMe2): the quintet is lower in B2GP-PLYP-D3(BJ), by up to 0.04 eV. The relaxed Co(NMe2) is taken as the triplet in every method. In ωB97M-V, Co(NMe2) is a mixture of spins (⟨S²⟩ is 2.20, against 2.00 for a pure triplet), and no energy is corrected for that. Its own record has more doubts.", "ωB97M-V": 1.96, "PBE0-D3(BJ)": 1.79, "r²SCAN-D4": 1.88, "B2GP-PLYP-D3(BJ)": 1.37, "CCSD(T)": 2.11}, {"member": "e⁻ + Co(OH) → Co + OH⁻ (X = OH, hydroxo)", "note": "In ωB97M-V, Co(OH) is a mixture of spins (⟨S²⟩ is 2.29, against 2.00 for a pure triplet), and no energy is corrected for that.", "ωB97M-V": 2.05, "PBE0-D3(BJ)": 1.87, "r²SCAN-D4": 1.97, "B2GP-PLYP-D3(BJ)": 1.41, "CCSD(T)": 1.99}, {"member": "e⁻ + Co(OMe) → Co + OCH3⁻ (X = OMe, methoxo)", "note": "The methods disagree on the spin of Co(OMe): the quintet is lower in B2GP-PLYP-D3(BJ), by up to 0.05 eV. The relaxed Co(OMe) is taken as the triplet in every method. In ωB97M-V, Co(OMe) is a mixture of spins (⟨S²⟩ is 2.33, against 2.00 for a pure triplet), and no energy is corrected for that.", "ωB97M-V": 1.63, "PBE0-D3(BJ)": 1.41, "r²SCAN-D4": 1.52, "B2GP-PLYP-D3(BJ)": 1.08, "CCSD(T)": 1.68}, {"member": "e⁻ + Co(O2CH) → Co + O2CH⁻ (X = O2CH, formato)", "note": "In the reference determinant of B2GP-PLYP-D3(BJ), Co(O2CH) is a mixture of spins (⟨S²⟩ is 2.97, against 2.00 for a pure triplet), which makes B2GP-PLYP-D3(BJ) less sure. In B2GP-PLYP-D3(BJ), Co(O2CH) slid away from the electronic state that it started in.", "ωB97M-V": 0.7, "PBE0-D3(BJ)": 0.41, "r²SCAN-D4": 0.47, "B2GP-PLYP-D3(BJ)": -0.09, "CCSD(T)": 0.72}, {"member": "e⁻ + Co(OAc) → Co + OAc⁻ (X = OAc, acetato)", "note": "In the reference determinant of CCSD(T), Co(OAc) is a mixture of spins (⟨S²⟩ is 2.88, against 2.00 for a pure triplet), which makes CCSD(T) and B2GP-PLYP-D3(BJ) less sure. In B2GP-PLYP-D3(BJ), Co(OAc) slid away from the electronic state that it started in.", "ωB97M-V": 0.87, "PBE0-D3(BJ)": 0.6, "r²SCAN-D4": 0.66, "B2GP-PLYP-D3(BJ)": 0.13, "CCSD(T)": 0.78}, {"member": "e⁻ + Co(acac) → Co + acac⁻ (X = acac, acetylacetonato)", "note": "In the reference determinant of B2GP-PLYP-D3(BJ), Co(acac) is a mixture of spins (⟨S²⟩ is 2.86, against 2.00 for a pure triplet), which makes B2GP-PLYP-D3(BJ) less sure. In B2GP-PLYP-D3(BJ), Co(acac) slid away from the electronic state that it started in.", "ωB97M-V": 1.18, "PBE0-D3(BJ)": 0.98, "r²SCAN-D4": 1.15, "B2GP-PLYP-D3(BJ)": 0.46, "CCSD(T)": 1.34}, {"member": "e⁻ + Co(iPr-amd) → Co + iPr-amd⁻ (X = iPr-amd, N,N'-diisopropylacetamidinato)", "note": "In the reference determinant of B2GP-PLYP-D3(BJ), Co(iPr-amd) is a mixture of spins (⟨S²⟩ is 2.98, against 2.00 for a pure triplet), which makes B2GP-PLYP-D3(BJ) less sure. In B2GP-PLYP-D3(BJ), Co(iPr-amd) slid away from the electronic state that it started in.", "ωB97M-V": 1.37, "PBE0-D3(BJ)": 1.21, "r²SCAN-D4": 1.26, "B2GP-PLYP-D3(BJ)": 0.67}], "agreement": {"margin": 0.05, "all methods": {"on_each_member's_sign": {"agree": 16, "disagree": 3, "too_close_to_tell": 1}, "on_each_pair's_order": {"agree": 151, "disagree": 24, "too_close_to_tell": 15}}, "PBE0-D3(BJ) against ωB97M-V": {"on_each_member's_sign": {"agree": 19, "disagree": 0, "too_close_to_tell": 1}, "on_each_pair's_order": {"agree": 178, "disagree": 0, "too_close_to_tell": 12}, "mean_difference": -0.185, "mean_absolute_difference_as_percent_of_the_mean_size": 14.3, "mean_absolute_difference_in_changes_between_members_as_percent_of_their_mean_size": 6.7}, "r²SCAN-D4 against ωB97M-V": {"on_each_member's_sign": {"agree": 19, "disagree": 0, "too_close_to_tell": 1}, "on_each_pair's_order": {"agree": 177, "disagree": 1, "too_close_to_tell": 12}, "mean_difference": -0.111, "mean_absolute_difference_as_percent_of_the_mean_size": 9.0, "mean_absolute_difference_in_changes_between_members_as_percent_of_their_mean_size": 9.6}, "B2GP-PLYP-D3(BJ) against ωB97M-V": {"on_each_member's_sign": {"agree": 16, "disagree": 3, "too_close_to_tell": 1}, "on_each_pair's_order": {"agree": 158, "disagree": 18, "too_close_to_tell": 14}, "mean_difference": -0.49, "mean_absolute_difference_as_percent_of_the_mean_size": 38.2, "mean_absolute_difference_in_changes_between_members_as_percent_of_their_mean_size": 42.4}, "CCSD(T) against ωB97M-V": {"on_each_member's_sign": {"agree": 18, "disagree": 0, "too_close_to_tell": 1}, "on_each_pair's_order": {"agree": 151, "disagree": 5, "too_close_to_tell": 15}, "mean_difference": 0.0495, "mean_absolute_difference_as_percent_of_the_mean_size": 10.4, "mean_absolute_difference_in_changes_between_members_as_percent_of_their_mean_size": 21.7}}}, {"quantity": "the threshold at 0 K of dissociative ionisation, in eV", "methods_and_checks": ["A threshold is the least energy that an electron has to bring for the parts at rest, with no barrier or resonance calculated, and a negative one means that the step gives out energy. Single points in PySCF, in a triple-zeta basis with diffuse functions (quadruple zeta for CCSD(T)), on ωB97X-D3(BJ) structures, with a shared spin–orbit shift and, unless the value is vertical, zero-point energy. A member may never have been made. Each ion has the lowest form that any start reached. Other isomers weren't searched for, and may lie lower. The check that follows covers only the members that are marked as within it. On 16 measured thresholds of dissociative ionisation (of halomethanes, three hydrides and three carbonyls), ωB97M-V is off by a mean of 0.25 eV (2.1%), which passes the limit of 3% that was set beforehand, as do its trends."], "members": [{"member": "e⁻ + CoCp → Co⁺ + Cp + 2 e⁻ (X = Cp)", "note": "ωB97M-V is 0.55 eV from CCSD(T) for this value, so the main value is unsure. CCSD(T) is unsure, since its triples move it by 0.67 eV for this value.", "ωB97M-V": 10.33, "PBE0-D3(BJ)": 10.45, "r²SCAN-D4": 10.84, "B2GP-PLYP-D3(BJ)": 10.41, "CCSD(T)": 10.88}, {"member": "e⁻ + Co(MeCp) → Co⁺ + MeCp + 2 e⁻ (X = MeCp, methylcyclopentadienyl)", "note": "ωB97M-V is 0.55 eV from CCSD(T) for this value, so the main value is unsure. CCSD(T) is unsure, since its triples move it by 0.65 eV for this value.", "ωB97M-V": 10.17, "PBE0-D3(BJ)": 10.29, "r²SCAN-D4": 10.69, "B2GP-PLYP-D3(BJ)": 10.26, "CCSD(T)": 10.72}, {"member": "e⁻ + Co(EtCp) → Co⁺ + EtCp + 2 e⁻ (X = EtCp, ethylcyclopentadienyl)", "note": "ωB97M-V is 0.57 eV from CCSD(T) for this value, so the main value is unsure. CCSD(T) is unsure, since its triples move it by 0.66 eV for this value.", "ωB97M-V": 10.2, "PBE0-D3(BJ)": 10.31, "r²SCAN-D4": 10.72, "B2GP-PLYP-D3(BJ)": 10.29, "CCSD(T)": 10.76}, {"member": "e⁻ + Co(allyl) → Co⁺ + allyl + 2 e⁻ (X = allyl, allyl)", "ωB97M-V": 9.21, "PBE0-D3(BJ)": 9.35, "r²SCAN-D4": 9.8, "B2GP-PLYP-D3(BJ)": 9.25, "CCSD(T)": 9.56}, {"member": "e⁻ + CoH → Co⁺ + H + 2 e⁻ (X = H)", "note": "The double hybrid lies 0.82 eV outside the other functionals' range for this value. Either side may be wrong, as where one determinant describes a species badly. In the reference determinant of CCSD(T), CoH is a mixture of spins (⟨S²⟩ is 2.36, against 2.00 for a pure triplet), which makes CCSD(T) and B2GP-PLYP-D3(BJ) less sure. Its own record has more doubts.", "ωB97M-V": 10.08, "PBE0-D3(BJ)": 10.12, "r²SCAN-D4": 10.59, "B2GP-PLYP-D3(BJ)": 9.26, "CCSD(T)": 10.1}, {"member": "e⁻ + CoMe → Co⁺ + CH3 + 2 e⁻ (X = Me)", "note": "The double hybrid lies 0.69 eV outside the other functionals' range for this value. Either side may be wrong, as where one determinant describes a species badly. In the reference determinant of CCSD(T), CoMe is a mixture of spins (⟨S²⟩ is 2.45, against 2.00 for a pure triplet), which makes CCSD(T) and B2GP-PLYP-D3(BJ) less sure. Its own record has more doubts.", "ωB97M-V": 9.86, "PBE0-D3(BJ)": 9.97, "r²SCAN-D4": 10.34, "B2GP-PLYP-D3(BJ)": 9.17, "CCSD(T)": 9.95}, {"member": "e⁻ + Co(SiH3) → Co⁺ + SiH3 + 2 e⁻ (X = SiH3, silyl)", "ωB97M-V": 9.92, "PBE0-D3(BJ)": 10.01, "r²SCAN-D4": 10.38, "B2GP-PLYP-D3(BJ)": 9.92, "CCSD(T)": 9.97}, {"member": "e⁻ + Co(SiCl3) → Co⁺ + SiCl3 + 2 e⁻ (X = SiCl3, trichlorosilyl)", "ωB97M-V": 10.1, "PBE0-D3(BJ)": 10.21, "r²SCAN-D4": 10.55, "B2GP-PLYP-D3(BJ)": 10.11, "CCSD(T)": 10.21}, {"member": "e⁻ + CoF → Co⁺ + F + 2 e⁻ (X = F)", "note": "The methods disagree on the spin of CoF: the quintet is lower in B2GP-PLYP-D3(BJ), by up to 0.10 eV. The relaxed CoF is taken as the triplet in every method. In ωB97M-V, CoF is a mixture of spins (⟨S²⟩ is 2.34, against 2.00 for a pure triplet), and no energy is corrected for that.", "ωB97M-V": 12.12, "PBE0-D3(BJ)": 12.15, "r²SCAN-D4": 12.67, "B2GP-PLYP-D3(BJ)": 11.69, "CCSD(T)": 12.22}, {"member": "e⁻ + CoCl → Co⁺ + Cl + 2 e⁻ (X = Cl)", "note": "The double hybrid lies 0.75 eV outside the other functionals' range for this value. Either side may be wrong, as where one determinant describes a species badly. In the reference determinant of CCSD(T), CoCl is a mixture of spins (⟨S²⟩ is 2.62, against 2.00 for a pure triplet), which makes CCSD(T) and B2GP-PLYP-D3(BJ) less sure. Its own record has more doubts.", "ωB97M-V": 11.41, "PBE0-D3(BJ)": 11.5, "r²SCAN-D4": 11.94, "B2GP-PLYP-D3(BJ)": 10.66, "CCSD(T)": 11.34}, {"member": "e⁻ + CoBr → Co⁺ + Br + 2 e⁻ (X = Br)", "note": "The double hybrid lies 0.73 eV outside the other functionals' range for this value. Either side may be wrong, as where one determinant describes a species badly. The spin–orbit shift, which is only rough for a transition metal's ions, is 0.11 eV for this value. Its own record has more doubts.", "ωB97M-V": 10.82, "PBE0-D3(BJ)": 11.01, "r²SCAN-D4": 11.44, "B2GP-PLYP-D3(BJ)": 10.1, "CCSD(T)": 10.9}, {"member": "e⁻ + CoI → Co⁺ + I + 2 e⁻ (X = I)", "note": "The spin–orbit shift, which is only rough for a transition metal's ions, is 0.33 eV for this value.", "ωB97M-V": 10.18, "PBE0-D3(BJ)": 10.4, "r²SCAN-D4": 10.78, "B2GP-PLYP-D3(BJ)": 10.25, "CCSD(T)": 10.24}, {"member": "e⁻ + Co(NH2) → Co⁺ + NH2 + 2 e⁻ (X = NH2, amido)", "note": "In ωB97M-V, Co(NH2) is a mixture of spins (⟨S²⟩ is 2.20, against 2.00 for a pure triplet), and no energy is corrected for that.", "ωB97M-V": 10.24, "PBE0-D3(BJ)": 10.33, "r²SCAN-D4": 10.76, "B2GP-PLYP-D3(BJ)": 9.72, "CCSD(T)": 10.36}, {"member": "e⁻ + Co(NMe2) → Co⁺ + NMe2 + 2 e⁻ (X = NMe2, dimethylamido)", "note": "The methods disagree on the spin of Co(NMe2): the quintet is lower in B2GP-PLYP-D3(BJ), by up to 0.04 eV. The relaxed Co(NMe2) is taken as the triplet in every method. In ωB97M-V, Co(NMe2) is a mixture of spins (⟨S²⟩ is 2.20, against 2.00 for a pure triplet), and no energy is corrected for that. Its own record has more doubts.", "ωB97M-V": 9.67, "PBE0-D3(BJ)": 9.81, "r²SCAN-D4": 10.26, "B2GP-PLYP-D3(BJ)": 9.26, "CCSD(T)": 10.02}, {"member": "e⁻ + Co(OH) → Co⁺ + OH + 2 e⁻ (X = OH, hydroxo)", "note": "In ωB97M-V, Co(OH) is a mixture of spins (⟨S²⟩ is 2.29, against 2.00 for a pure triplet), and no energy is corrected for that.", "ωB97M-V": 11.01, "PBE0-D3(BJ)": 11.07, "r²SCAN-D4": 11.57, "B2GP-PLYP-D3(BJ)": 10.57, "CCSD(T)": 11.17}, {"member": "e⁻ + Co(OMe) → Co⁺ + OCH3 + 2 e⁻ (X = OMe, methoxo)", "note": "The methods disagree on the spin of Co(OMe): the quintet is lower in B2GP-PLYP-D3(BJ), by up to 0.05 eV. The relaxed Co(OMe) is taken as the triplet in every method. In ωB97M-V, Co(OMe) is a mixture of spins (⟨S²⟩ is 2.33, against 2.00 for a pure triplet), and no energy is corrected for that.", "ωB97M-V": 10.34, "PBE0-D3(BJ)": 10.41, "r²SCAN-D4": 10.89, "B2GP-PLYP-D3(BJ)": 10.0, "CCSD(T)": 10.62}, {"member": "e⁻ + Co(O2CH) → Co⁺ + O2CH + 2 e⁻ (X = O2CH, formato)", "note": "In the reference determinant of B2GP-PLYP-D3(BJ), Co(O2CH) is a mixture of spins (⟨S²⟩ is 2.97, against 2.00 for a pure triplet), which makes B2GP-PLYP-D3(BJ) less sure. In B2GP-PLYP-D3(BJ), Co(O2CH) slid away from the electronic state that it started in.", "ωB97M-V": 11.44, "PBE0-D3(BJ)": 11.36, "r²SCAN-D4": 11.65, "B2GP-PLYP-D3(BJ)": 10.94, "CCSD(T)": 11.69}, {"member": "e⁻ + Co(OAc) → Co⁺ + OAc + 2 e⁻ (X = OAc, acetato)", "note": "In the reference determinant of CCSD(T), Co(OAc) is a mixture of spins (⟨S²⟩ is 2.88, against 2.00 for a pure triplet), which makes CCSD(T) and B2GP-PLYP-D3(BJ) less sure. In B2GP-PLYP-D3(BJ), Co(OAc) slid away from the electronic state that it started in.", "ωB97M-V": 11.35, "PBE0-D3(BJ)": 11.23, "r²SCAN-D4": 11.51, "B2GP-PLYP-D3(BJ)": 10.71, "CCSD(T)": 11.42}, {"member": "e⁻ + Co(acac) → Co⁺ + acac + 2 e⁻ (X = acac, acetylacetonato)", "note": "In the reference determinant of B2GP-PLYP-D3(BJ), Co(acac) is a mixture of spins (⟨S²⟩ is 2.86, against 2.00 for a pure triplet), which makes B2GP-PLYP-D3(BJ) less sure. In B2GP-PLYP-D3(BJ), Co(acac) slid away from the electronic state that it started in.", "ωB97M-V": 11.15, "PBE0-D3(BJ)": 11.29, "r²SCAN-D4": 11.84, "B2GP-PLYP-D3(BJ)": 10.69, "CCSD(T)": 11.49}, {"member": "e⁻ + Co(iPr-amd) → Co⁺ + iPr-amd + 2 e⁻ (X = iPr-amd, N,N'-diisopropylacetamidinato)", "note": "In the reference determinant of B2GP-PLYP-D3(BJ), Co(iPr-amd) is a mixture of spins (⟨S²⟩ is 2.98, against 2.00 for a pure triplet), which makes B2GP-PLYP-D3(BJ) less sure. In B2GP-PLYP-D3(BJ), Co(iPr-amd) slid away from the electronic state that it started in.", "ωB97M-V": 10.52, "PBE0-D3(BJ)": 10.62, "r²SCAN-D4": 11.02, "B2GP-PLYP-D3(BJ)": 10.08}], "agreement": {"margin": 0.05, "all methods": {"on_each_member's_sign": {"agree": 20, "disagree": 0}, "on_each_pair's_order": {"agree": 149, "disagree": 27, "too_close_to_tell": 14}}, "PBE0-D3(BJ) against ωB97M-V": {"on_each_member's_sign": {"agree": 20, "disagree": 0}, "on_each_pair's_order": {"agree": 177, "disagree": 2, "too_close_to_tell": 11}, "mean_difference": 0.0885, "mean_absolute_difference_as_percent_of_the_mean_size": 1.0, "mean_absolute_difference_in_changes_between_members_as_percent_of_their_mean_size": 10.2}, "r²SCAN-D4 against ωB97M-V": {"on_each_member's_sign": {"agree": 20, "disagree": 0}, "on_each_pair's_order": {"agree": 178, "disagree": 3, "too_close_to_tell": 9}, "mean_difference": 0.506, "mean_absolute_difference_as_percent_of_the_mean_size": 4.8, "mean_absolute_difference_in_changes_between_members_as_percent_of_their_mean_size": 15.1}, "B2GP-PLYP-D3(BJ) against ωB97M-V": {"on_each_member's_sign": {"agree": 20, "disagree": 0}, "on_each_pair's_order": {"agree": 155, "disagree": 19, "too_close_to_tell": 16}, "mean_difference": -0.339, "mean_absolute_difference_as_percent_of_the_mean_size": 3.6, "mean_absolute_difference_in_changes_between_members_as_percent_of_their_mean_size": 45.4}, "CCSD(T) against ωB97M-V": {"on_each_member's_sign": {"agree": 19, "disagree": 0}, "on_each_pair's_order": {"agree": 153, "disagree": 7, "too_close_to_tell": 11}, "mean_difference": 0.212, "mean_absolute_difference_as_percent_of_the_mean_size": 2.1, "mean_absolute_difference_in_changes_between_members_as_percent_of_their_mean_size": 26.0}}}, {"quantity": "the threshold at 0 K of dissociative attachment, with the electron on what remains, in eV", "methods_and_checks": ["A threshold is the least energy that an electron has to bring for the parts at rest, with no barrier or resonance calculated, and a negative one means that the step gives out energy. Single points in PySCF, in a triple-zeta basis with diffuse functions (quadruple zeta for CCSD(T)), on ωB97X-D3(BJ) structures, with a shared spin–orbit shift and, unless the value is vertical, zero-point energy. A member may never have been made. Each ion has the lowest form that any start reached. Other isomers weren't searched for, and may lie lower. Thresholds of attachment aren't checked against measurements."], "members": [{"member": "e⁻ + CoCp → Co⁻ + Cp (X = Cp)", "ωB97M-V": 2.08, "PBE0-D3(BJ)": 1.96, "r²SCAN-D4": 1.96, "B2GP-PLYP-D3(BJ)": 2.12, "CCSD(T)": 2.42}, {"member": "e⁻ + Co(MeCp) → Co⁻ + MeCp (X = MeCp, methylcyclopentadienyl)", "ωB97M-V": 1.92, "PBE0-D3(BJ)": 1.8, "r²SCAN-D4": 1.8, "B2GP-PLYP-D3(BJ)": 1.98, "CCSD(T)": 2.26}, {"member": "e⁻ + Co(EtCp) → Co⁻ + EtCp (X = EtCp, ethylcyclopentadienyl)", "note": "ωB97M-V is 0.36 eV from CCSD(T) for this value, so the main value is unsure.", "ωB97M-V": 1.95, "PBE0-D3(BJ)": 1.82, "r²SCAN-D4": 1.83, "B2GP-PLYP-D3(BJ)": 2.01, "CCSD(T)": 2.3}, {"member": "e⁻ + Co(allyl) → Co⁻ + allyl (X = allyl, allyl)", "ωB97M-V": 0.97, "PBE0-D3(BJ)": 0.86, "r²SCAN-D4": 0.91, "B2GP-PLYP-D3(BJ)": 0.97, "CCSD(T)": 1.1}, {"member": "e⁻ + CoH → Co⁻ + H (X = H)", "note": "The double hybrid lies 0.65 eV outside the other functionals' range for this value. Either side may be wrong, as where one determinant describes a species badly. In the reference determinant of CCSD(T), CoH is a mixture of spins (⟨S²⟩ is 2.36, against 2.00 for a pure triplet), which makes CCSD(T) and B2GP-PLYP-D3(BJ) less sure. Its own record has more doubts.", "ωB97M-V": 1.83, "PBE0-D3(BJ)": 1.63, "r²SCAN-D4": 1.7, "B2GP-PLYP-D3(BJ)": 0.98, "CCSD(T)": 1.64}, {"member": "e⁻ + CoMe → Co⁻ + CH3 (X = Me)", "note": "In the reference determinant of CCSD(T), CoMe is a mixture of spins (⟨S²⟩ is 2.45, against 2.00 for a pure triplet), which makes CCSD(T) and B2GP-PLYP-D3(BJ) less sure. In B2GP-PLYP-D3(BJ), CoMe slid away from the electronic state that it started in.", "ωB97M-V": 1.61, "PBE0-D3(BJ)": 1.48, "r²SCAN-D4": 1.45, "B2GP-PLYP-D3(BJ)": 0.88, "CCSD(T)": 1.49}, {"member": "e⁻ + Co(SiH3) → Co⁻ + SiH3 (X = SiH3, silyl)", "ωB97M-V": 1.67, "PBE0-D3(BJ)": 1.52, "r²SCAN-D4": 1.5, "B2GP-PLYP-D3(BJ)": 1.64, "CCSD(T)": 1.51}, {"member": "e⁻ + Co(SiCl3) → Co⁻ + SiCl3 (X = SiCl3, trichlorosilyl)", "ωB97M-V": 1.85, "PBE0-D3(BJ)": 1.72, "r²SCAN-D4": 1.66, "B2GP-PLYP-D3(BJ)": 1.83, "CCSD(T)": 1.75}, {"member": "e⁻ + CoF → Co⁻ + F (X = F)", "note": "The methods disagree on the spin of CoF: the quintet is lower in B2GP-PLYP-D3(BJ), by up to 0.10 eV. The relaxed CoF is taken as the triplet in every method. In ωB97M-V, CoF is a mixture of spins (⟨S²⟩ is 2.34, against 2.00 for a pure triplet), and no energy is corrected for that.", "ωB97M-V": 3.87, "PBE0-D3(BJ)": 3.66, "r²SCAN-D4": 3.78, "B2GP-PLYP-D3(BJ)": 3.4, "CCSD(T)": 3.76}, {"member": "e⁻ + CoCl → Co⁻ + Cl (X = Cl)", "note": "The double hybrid lies 0.63 eV outside the other functionals' range for this value. Either side may be wrong, as where one determinant describes a species badly. In the reference determinant of CCSD(T), CoCl is a mixture of spins (⟨S²⟩ is 2.62, against 2.00 for a pure triplet), which makes CCSD(T) and B2GP-PLYP-D3(BJ) less sure. Its own record has more doubts.", "ωB97M-V": 3.16, "PBE0-D3(BJ)": 3.01, "r²SCAN-D4": 3.05, "B2GP-PLYP-D3(BJ)": 2.37, "CCSD(T)": 2.88}, {"member": "e⁻ + CoBr → Co⁻ + Br (X = Br)", "note": "The double hybrid lies 0.71 eV outside the other functionals' range for this value. Either side may be wrong, as where one determinant describes a species badly. In the reference determinant of B2GP-PLYP-D3(BJ), CoBr is a mixture of spins (⟨S²⟩ is 2.90, against 2.00 for a pure triplet), which makes B2GP-PLYP-D3(BJ) less sure. Its own record has more doubts.", "ωB97M-V": 2.57, "PBE0-D3(BJ)": 2.52, "r²SCAN-D4": 2.55, "B2GP-PLYP-D3(BJ)": 1.81, "CCSD(T)": 2.44}, {"member": "e⁻ + CoI → Co⁻ + I (X = I)", "note": "The spin–orbit shift, which is only rough for a transition metal's ions, is 0.28 eV for this value.", "ωB97M-V": 1.93, "PBE0-D3(BJ)": 1.91, "r²SCAN-D4": 1.89, "B2GP-PLYP-D3(BJ)": 1.97, "CCSD(T)": 1.78}, {"member": "e⁻ + Co(NH2) → Co⁻ + NH2 (X = NH2, amido)", "note": "In ωB97M-V, Co(NH2) is a mixture of spins (⟨S²⟩ is 2.20, against 2.00 for a pure triplet), and no energy is corrected for that.", "ωB97M-V": 1.99, "PBE0-D3(BJ)": 1.84, "r²SCAN-D4": 1.87, "B2GP-PLYP-D3(BJ)": 1.44, "CCSD(T)": 1.89}, {"member": "e⁻ + Co(NMe2) → Co⁻ + NMe2 (X = NMe2, dimethylamido)", "note": "The methods disagree on the spin of Co(NMe2): the quintet is lower in B2GP-PLYP-D3(BJ), by up to 0.04 eV. The relaxed Co(NMe2) is taken as the triplet in every method. In ωB97M-V, Co(NMe2) is a mixture of spins (⟨S²⟩ is 2.20, against 2.00 for a pure triplet), and no energy is corrected for that. Its own record has more doubts.", "ωB97M-V": 1.42, "PBE0-D3(BJ)": 1.31, "r²SCAN-D4": 1.37, "B2GP-PLYP-D3(BJ)": 0.97, "CCSD(T)": 1.56}, {"member": "e⁻ + Co(OH) → Co⁻ + OH (X = OH, hydroxo)", "note": "In ωB97M-V, Co(OH) is a mixture of spins (⟨S²⟩ is 2.29, against 2.00 for a pure triplet), and no energy is corrected for that.", "ωB97M-V": 2.76, "PBE0-D3(BJ)": 2.58, "r²SCAN-D4": 2.68, "B2GP-PLYP-D3(BJ)": 2.28, "CCSD(T)": 2.71}, {"member": "e⁻ + Co(OMe) → Co⁻ + OCH3 (X = OMe, methoxo)", "note": "The methods disagree on the spin of Co(OMe): the quintet is lower in B2GP-PLYP-D3(BJ), by up to 0.05 eV. The relaxed Co(OMe) is taken as the triplet in every method. In ωB97M-V, Co(OMe) is a mixture of spins (⟨S²⟩ is 2.33, against 2.00 for a pure triplet), and no energy is corrected for that.", "ωB97M-V": 2.09, "PBE0-D3(BJ)": 1.92, "r²SCAN-D4": 2.0, "B2GP-PLYP-D3(BJ)": 1.71, "CCSD(T)": 2.16}, {"member": "e⁻ + Co(O2CH) → Co⁻ + O2CH (X = O2CH, formato)", "note": "In the reference determinant of B2GP-PLYP-D3(BJ), Co(O2CH) is a mixture of spins (⟨S²⟩ is 2.97, against 2.00 for a pure triplet), which makes B2GP-PLYP-D3(BJ) less sure. In B2GP-PLYP-D3(BJ), Co(O2CH) slid away from the electronic state that it started in.", "ωB97M-V": 3.19, "PBE0-D3(BJ)": 2.87, "r²SCAN-D4": 2.76, "B2GP-PLYP-D3(BJ)": 2.66, "CCSD(T)": 3.23}, {"member": "e⁻ + Co(OAc) → Co⁻ + OAc (X = OAc, acetato)", "note": "In the reference determinant of CCSD(T), Co(OAc) is a mixture of spins (⟨S²⟩ is 2.88, against 2.00 for a pure triplet), which makes CCSD(T) and B2GP-PLYP-D3(BJ) less sure. In B2GP-PLYP-D3(BJ), Co(OAc) slid away from the electronic state that it started in.", "ωB97M-V": 3.1, "PBE0-D3(BJ)": 2.74, "r²SCAN-D4": 2.62, "B2GP-PLYP-D3(BJ)": 2.43, "CCSD(T)": 2.96}, {"member": "e⁻ + Co(acac) → Co⁻ + acac (X = acac, acetylacetonato)", "note": "In the reference determinant of B2GP-PLYP-D3(BJ), Co(acac) is a mixture of spins (⟨S²⟩ is 2.86, against 2.00 for a pure triplet), which makes B2GP-PLYP-D3(BJ) less sure. In B2GP-PLYP-D3(BJ), Co(acac) slid away from the electronic state that it started in.", "ωB97M-V": 2.9, "PBE0-D3(BJ)": 2.8, "r²SCAN-D4": 2.95, "B2GP-PLYP-D3(BJ)": 2.4, "CCSD(T)": 3.03}, {"member": "e⁻ + Co(iPr-amd) → Co⁻ + iPr-amd (X = iPr-amd, N,N'-diisopropylacetamidinato)", "note": "In the reference determinant of B2GP-PLYP-D3(BJ), Co(iPr-amd) is a mixture of spins (⟨S²⟩ is 2.98, against 2.00 for a pure triplet), which makes B2GP-PLYP-D3(BJ) less sure. In B2GP-PLYP-D3(BJ), Co(iPr-amd) slid away from the electronic state that it started in.", "ωB97M-V": 2.27, "PBE0-D3(BJ)": 2.12, "r²SCAN-D4": 2.13, "B2GP-PLYP-D3(BJ)": 1.79}], "agreement": {"margin": 0.05, "all methods": {"on_each_member's_sign": {"agree": 20, "disagree": 0}, "on_each_pair's_order": {"agree": 149, "disagree": 27, "too_close_to_tell": 14}}, "PBE0-D3(BJ) against ωB97M-V": {"on_each_member's_sign": {"agree": 20, "disagree": 0}, "on_each_pair's_order": {"agree": 177, "disagree": 2, "too_close_to_tell": 11}, "mean_difference": -0.153, "mean_absolute_difference_as_percent_of_the_mean_size": 6.8, "mean_absolute_difference_in_changes_between_members_as_percent_of_their_mean_size": 10.1}, "r²SCAN-D4 against ωB97M-V": {"on_each_member's_sign": {"agree": 20, "disagree": 0}, "on_each_pair's_order": {"agree": 178, "disagree": 3, "too_close_to_tell": 9}, "mean_difference": -0.134, "mean_absolute_difference_as_percent_of_the_mean_size": 6.1, "mean_absolute_difference_in_changes_between_members_as_percent_of_their_mean_size": 14.9}, "B2GP-PLYP-D3(BJ) against ωB97M-V": {"on_each_member's_sign": {"agree": 20, "disagree": 0}, "on_each_pair's_order": {"agree": 155, "disagree": 20, "too_close_to_tell": 15}, "mean_difference": -0.374, "mean_absolute_difference_as_percent_of_the_mean_size": 17.5, "mean_absolute_difference_in_changes_between_members_as_percent_of_their_mean_size": 45.6}, "CCSD(T) against ωB97M-V": {"on_each_member's_sign": {"agree": 19, "disagree": 0}, "on_each_pair's_order": {"agree": 153, "disagree": 7, "too_close_to_tell": 11}, "mean_difference": 0.000526, "mean_absolute_difference_as_percent_of_the_mean_size": 7.2, "mean_absolute_difference_in_changes_between_members_as_percent_of_their_mean_size": 26.0}}}]}